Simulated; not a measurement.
{"formula": "LiAgPuS3", "space_group": "P2_1/m", "property": "relaxed structure and formation energy", "method": {"name": "r²SCAN", "program": "dft", "known_error": "On compounds of Pa to Cm in our tests, with or without rVV10, it missed over 50 measured formation enthalpies by 0.07 to 0.08 eV per atom and 147 volumes by 2.2% on average."}, "notes": ["A learned potential took the relaxation's first steps, and DFT finished it. No distortion of lower symmetry was looked for, except any that an order of spins or orbitals brings, so the crystal may be unstable against one.", "The values with spin–orbit coupling rest on a further run, with no atom moved and the spins started along c. All the others leave it out. With Pa to Cm we haven't tested the coupling's effect on the formation energy against measurement, and it can differ much between functionals and between programs.", "The hull is built from a list of measured and predicted phases of these elements, in the same method. Most of those were relaxed by a learned potential and then loosely by DFT, which in a few left the potential's cell as it was.", "In our tests the cohesive energies of 22 transition metals missed by 0.4 eV per atom on average, and a compound carries its elements' errors in proportion.", "In our tests the cohesive energies of Th to Cm missed by up to 1 eV per atom.", "The density takes Pu's mass number as 244.", "A label such as S1 counts that element's sites, in the structure's order.", "The formation energy is relative to bcc Li, fcc Ag, distorted δ-Pu (not its usual form, antiferromagnetic in r²SCAN, unlike the real metal) and orthorhombic S₈.", "Our list of phases has no other structure of this formula, so none was compared.", "A partly filled 5f shell has several states in r²SCAN, and a calculation can end in one that is up to 0.1 eV per atom above the lowest, with another gap and another ranking of the magnetic orders.", "The moments on plutonium are the spins alone, without the orbital moment, which opposes the spin and is usually as large or larger. The real moments on plutonium, and their order, may be quite different, or they may vanish. With five 5f electrons plutonium's real moment is about 1 μB at most, and with six it is zero, so a larger spin here doesn't mean a larger real moment.", "Plutonium has no stable isotope, so this crystal is radioactive.", "r²SCAN can choose the wrong magnetic order, or give one to a crystal that really has none."], "caution": "Some of these results are doubtful; see the notes after them.", "values": {"formation_energy_eV_per_atom": -1.308, "energy_above_hull_meV_per_atom": 21, "cohesive_energy_eV_per_atom": 4.07, "band_gap_eV": 0.34, "gap_is_direct": false, "least_direct_gap_eV": 0.49, "density_g_per_cm3": 5.95, "volume_Å3_per_atom": 21.17, "magnetic_order": "antiferromagnetic", "kind_of_order_is_decided_in_this_method": false, "net_moment_μB_per_formula_unit": 0.0, "formation_energy_with_spin_orbit_eV_per_atom": -1.316, "band_gap_with_spin_orbit_eV": 0.26, "dimensions_of_bonding": 3, "is_polar": false, "nearest_neighbours_Å": {"Ag–S": 2.52, "Li–S": 2.54, "Pu–S": 2.59}, "neighbours": {"Li": "6 S (4 at 2.54 to 2.63 and 2 at 3.01 Å) [LiS₆ octahedron, uneven bonds, angles 85 to 101°]", "Ag": "4 S (1 at 2.52, 1 at 2.55 and 2 at 2.62 Å) [AgS₄, with angles of 97, 99, 102 and 154°]", "Pu": "6 S at 2.59 to 2.77 Å [PuS₆ octahedron, angles 83 to 97°]", "S1": "1 Ag at 2.55 Å and 3 Pu (2 at 2.75 and 1 at 2.77 Å)", "S2": "3 Li (1 at 2.54 and 2 at 2.63 Å), 1 Pu at 2.59 Å and 2 Ag at 2.62 Å", "S3": "1 Ag at 2.52 Å, 3 Li (1 at 2.62 and 2 at 3.01 Å) and 2 Pu at 2.71 Å"}, "shortest_distances_of_other_pairs_Å": {"Li–Ag": 3.32, "Ag–Pu": 3.54, "Li–Li": 3.72, "Li–Pu": 3.78}, "lowest_mixture_of_other_formulas": [{"formula": "LiAgS", "space_group": "Fddd", "share_of_atoms": 0.5, "formation_energy_eV_per_atom": -0.824, "structure_is_by_analogy": true}, {"formula": "Pu3S5", "space_group": "Pnma", "share_of_atoms": 0.333, "formation_energy_eV_per_atom": -2.052, "structure_is_by_analogy": true}, {"formula": "PuS3", "space_group": "P2_1/m", "share_of_atoms": 0.167, "formation_energy_eV_per_atom": -1.395, "structure_is_by_analogy": true}], "energy_above_that_mixture_meV_per_atom": 21}, "structure": {"cell": {"a": 6.352, "b": 4.067, "c": 9.869, "beta": 94.99}, "sites": [["Li", "2e", 0.2544, 0.25, 0.4926], ["Ag", "2e", 0.5346, 0.25, 0.2239], ["Pu", "2e", 0.923, 0.25, 0.8199], ["S", "2e", 0.238, 0.25, 0.0323], ["S", "2e", 0.6013, 0.25, 0.6405], ["S", "2e", 0.9156, 0.25, 0.3203]], "relaxed_in": "r²SCAN", "before_relaxation": {"source": "a calculated one from the Alexandria database", "space_group": "P2_1/m", "cell": {"a": 6.351, "b": 4.023, "c": 9.894, "beta": 95.2}, "sites": [["Li", "2e", 0.2476, 0.25, 0.4996], ["Ag", "2e", 0.5254, 0.25, 0.2272], ["Pu", "2e", 0.9298, 0.25, 0.8207], ["S", "2e", 0.2315, 0.25, 0.0329], ["S", "2e", 0.6104, 0.25, 0.638], ["S", "2e", 0.9084, 0.25, 0.3219]]}}, "notes_on_the_results": {"notes": ["Through its 6 S, Li shares edges with 6 Li, 3 Ag and 3 Pu, and corners with 3 Ag and 3 Pu. Through its 4 S, Ag shares edges with 3 Li and 2 Pu, and corners with 3 Li, 2 Ag (Ag–S–Ag 102°) and 3 Pu. Through its 6 S, Pu shares edges with 3 Li, 2 Ag and 4 Pu, and corners with 3 Li and 3 Ag.", "The magnetic order is undecided, since the lowest states are too close to rank with confidence.", "Its gap is called direct or indirect in the zone of the magnetic cell, which is twice as large as the crystal's primitive cell and folds its bands. r²SCAN puts the filled 5f levels of plutonium too high and the empty ones too low, so the real gap may be much wider than r²SCAN's.", "Spin–orbit coupling changes the gap by at most a third, and on average narrows the direct gaps by under a third of the least one, so the bands are taken not to be inverted by it.", "A run with spin–orbit coupling can settle in several states, so it was started both afresh and from the saved density of a run without the coupling. The start from the density gives the values with the coupling, since it ended 58 meV per Pu atom below the fresh start, which had a gap of 0.25 eV. These starts can't rule out a still lower state. Each run that read the density was on the DFT code, and its time includes a repeat of the run that saved it."]}, "run_times": {"relaxation_and_ground_state": ["The learned potential PET-OMat, first guess at the structure, which DFT may not use (12 atoms): 12 s on 4 vCPUs (AMD EPYC).", "r²SCAN single point, 5 runs (12 atoms, spin-polarised): from 69 s (48 k-points, light settings) to 3.0 min (36 k-points) on 4 vCPUs (Intel Xeon), summing to 8.8 min.", "r²SCAN single point, 14 runs (spin-polarised): from 24 s (24 atoms, 24 k-points, light settings) to 2.6 min (48 atoms, 24 k-points, light settings) on 16 vCPUs, summing to 12 min.", "r²SCAN relaxation (12 atoms, 80 k-points, spin-polarised, 9 steps): 2.0 min on 16 vCPUs (Intel Xeon).", "r²SCAN single point with band energies, 3 runs (24 atoms, spin-polarised): from 19 s (24 k-points, bands at 13 k-points) to 2.1 min (80 k-points, bands at 92 k-points) on 16 vCPUs, summing to 3.8 min.", "r²SCAN+SOC single point with band energies, 4 runs (24 atoms, 24 k-points): from 12 min (bands at 13 k-points) to 78 min (with a search for the band edges over many further k-points) on 16 vCPUs (Intel Xeon), summing to 2.9 h.", "Together these used 51 vCPU-hours."]}}